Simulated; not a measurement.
{"formula": "Zr4Fe4Si7", "space_group": "I4/mmm", "property": "surface energy and work function", "of": {"face": "(2 1 0)", "termination": "ZrSi2, with Si at 0.13 Å beneath it as cut"}, "method": {"name": "r²SCAN on a slab", "program": "dft", "known_error": "In our r²SCAN tests on four faces of Fe and Ni, work functions were 0.25 to 1.0 eV too low, and Fe's mean surface energy matched measurement; other magnets' are untested."}, "notes": ["The slab was started in the crystal's magnetic order, and no other was tried at the face.", "The surface stress is rough: in our test on one face of a metal, it went from 0.8 to 1.9 N/m with the mesh and the thickness.", "The moments are sizes, for each element's outermost atoms, however deep those lie. Each is within a sphere whose radius is about 0.4 of its atom's shortest bond, so a change in that bond at the face changes the value by that alone.", "The cut breaks 19.1 Zr–Si (2.76 to 2.87 Å), 16.4 Fe–Si (2.39 to 2.43 Å), 10.9 Zr–Fe (3.07 to 3.09 Å) and 10.9 Zr–Zr (3.18 to 3.66 Å) bonds per nm², for the two new faces together.", "The slab is bare and stoichiometric. A learned potential (PET-OMat) chose its cut and starting positions, from which r²SCAN relaxed it. A reconstruction may have been missed, and no other thickness was tried.", "The remaining notes are on the crystal's structure and ground state.", "r²SCAN can give a metal moments that are too large, or that the real one lacks, and can choose the wrong order."], "values": {"surface_energy_J_per_m2": 2.39, "work_function_eV": 3.98, "tensile_surface_stress_averaged_over_directions_N_per_m": 1.0, "outer_atoms_move_out_from_slab_middle_A": {"Zr": -0.21, "Si": {"least": -0.13, "greatest": -0.03}}, "moment_within_spheres_of_topmost_atoms_μB": {"Fe": 2.36}, "their_moment_within_spheres_in_the_crystal_μB": {"Fe": 1.73}}, "structure": {"cell": {"a": 13.122, "c": 4.996}, "sites": [["Zr", "8h", 0.3632, 0.3632, 0], ["Zr", "8i", 0.1973, 0, 0], ["Fe", "16k", 0.1478, 0.6478, 0.25], ["Si", "4e", 0, 0, 0.2489], ["Si", "8h", 0.2103, 0.2103, 0], ["Si", "8i", 0.4098, 0, 0], ["Si", "8j", 0.201, 0.5, 0]], "relaxed_in": "r²SCAN", "starting_structure": "a measured one from the Crystallography Open Database", "slab": {"atoms": 120, "thickness_A": 11.7, "surface_cell": {"a": 5.0, "b": 29.34, "gamma": 90.0}}}, "ground_state": {"method": "r²SCAN", "program": "dft", "energy_above_hull_meV_per_atom": 0, "magnetic_order": "antiferromagnetic"}, "run_times": {"this_property": ["The learned potential PET-OMat, first guess at the structure, which DFT may not use (60 atoms): 14 s on 4 vCPUs (Intel Xeon).", "The learned potential PET-OMat, screening and relaxations of candidate slabs, 6 runs: from 10 s (at most 96 atoms) to 3.1 min (at most 150 atoms, 2 faces) on 16 vCPUs (AMD EPYC), summing to 9.7 min.", "r²SCAN relaxation in a fixed cell (60 atoms, 24 k-points, spin-polarised, cell with vacuum, 6 steps): 22 min on 16 vCPUs (AMD EPYC).", "r²SCAN relaxation in a fixed cell, 2 runs (120 atoms, 16 k-points, spin-polarised, cell with vacuum, 6 steps): 90 min to 2.3 h each on 32 vCPUs (AMD EPYC).", "r²SCAN single point, 3 runs (60 atoms, spin-polarised): from 5.1 min (275 k-points) to 17 min (55 k-points, cell with vacuum) on 16 vCPUs (AMD EPYC), summing to 29 min.", "r²SCAN single point, 3 runs (spin-polarised): from 2.5 min (60 atoms, 264 k-points) to 73 min (120 atoms, 22 k-points, cell with vacuum) on 32 vCPUs (AMD EPYC), summing to 92 min.", "Together these used 188 vCPU-hours.", "These runs were for 3 cuts of its faces together."]}}